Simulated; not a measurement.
{"formula": "Li3RuO4", "space_group": "P2/c", "property": "Bader charges", "method": {"name": "r²SCAN, with Bader's analysis of the density", "program": "our DFT code", "known_error": "In our tests on over 100 crystals, our DFT code's and VASP's mean charges of an element differed by 0.01 e in the median, and by about 0.3 e at most, in perchlorates, where our DFT code's match a calculation with all the electrons."}, "notes": ["A Bader charge is not an oxidation state: in a salt it's usually smaller, and in an alloy it also counts how the atoms share the space.", "Our own script averages the atoms' charges, and gives any maximum of the density on a bond between two like atoms of a non-metal or metalloid to those atoms.", "The remaining notes are on the crystal's structure and ground state.", "r²SCAN can choose the wrong magnetic order, or give one to a crystal that really has none."], "caution": "The crystal's structure or ground state is in some doubt; see the notes after the results.", "values": {"mean_charges_e": {"Li": 0.9, "Ru": 2.05, "O": -1.19}, "mean_basin_volumes_Å3": {"Li": 2.9, "Ru": 9.8, "O": 13.1}}, "structure": {"cell": {"a": 5.085, "b": 5.857, "c": 5.077, "beta": 110.24}, "sites": [["Li", "2e", 0, 0.1051, 0.25], ["Li", "2e", 0, 0.6345, 0.25], ["Li", "2f", 0.5, 0.879, 0.25], ["Ru", "2f", 0.5, 0.3553, 0.25], ["O", "4g", 0.2574, 0.1377, 0.0198], ["O", "4g", 0.2748, 0.3893, 0.4939]], "relaxed_in": "r²SCAN", "starting_structure": "a measured one from the Crystallography Open Database"}, "ground_state": {"method": "r²SCAN", "program": "our DFT code", "energy_above_hull_meV_per_atom": 0, "magnetic_order": "antiferromagnetic"}, "notes_on_the_results": {"notes": ["The remaining notes are on the crystal's structure and ground state.", "Without a U, the gap in r²SCAN of a compound with moments on an open d shell can be several times too narrow.", "The ground state leaves out spin–orbit coupling, which is strong on Ru, and can change or remove the moments, and with them the order and any gap."]}, "run_times": {"this_property": ["Our DFT code, r²SCAN single point with Bader charges (32 atoms, 144 k-points, spin-polarised): 30 s on 16 vCPUs (AMD EPYC)."]}}